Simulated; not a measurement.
{"formula": "CuCo2FeCr8S16", "space_group": "R3m", "property": "effective masses", "method": {"name": "r²SCAN without spin–orbit coupling or phonons, as the bare bands' conductivity masses, averaged over each edge's carriers at 300 K", "program": "The DFT code and BoltzTraP2 26.3.1", "known_error": "We have no test on magnets, whose masses depend strongly on the functional."}, "notes": ["A carrier's mass is the harmonic mean over directions.", "The distance to the next band is the least at one k-point, among the states within 0.1 eV of the edge.", "A density-of-states mass is that of one band with both spins which would hold as many carriers.", "Spin–orbit coupling splits a degenerate valence top, and can make the holes' density-of-states mass lighter.", "The moments are held in their order, which a real crystal may have lost at 300 K. Another order, even of nearly the same energy, can halve or double a heavy mass.", "Coordinates of k are in the reciprocal axes of the conventional cell.", "The remaining notes are on the crystal's structure and ground state.", "r²SCAN's large moments can open a gap in a chalcogenide or pnictide of Fe, Co or Ni that is really a metal, as FeSe is, though a real gap may also be over twice as wide.", "r²SCAN can choose the wrong magnetic order, or give one to a crystal that really has none."], "caution": "Some of these results are doubtful; see the notes after them.", "structure": {"cell": {"a": 7.004, "c": 34.322}, "sites": [["Cu", "3a", 0, 0, -0.0001], ["Co", "3a", 0, 0, 0.1248], ["Co", "3a", 0, 0, 0.5], ["Fe", "3a", 0, 0, 0.6251], ["Cr", "3a", 0, 0, 0.3142], ["Cr", "3a", 0, 0, 0.812], ["Cr", "9b", 0.165, 0.835, 0.3957], ["Cr", "9b", 0.1655, 0.8345, 0.8955], ["S", "3a", 0, 0, 0.1913], ["S", "3a", 0, 0, 0.4336], ["S", "3a", 0, 0, 0.6913], ["S", "3a", 0, 0, 0.9333], ["S", "9b", 0.1564, 0.8436, 0.2696], ["S", "9b", 0.1562, 0.8438, 0.7695], ["S", "9b", 0.1776, 0.8224, 0.5221], ["S", "9b", 0.1772, 0.8228, 0.0224]], "relaxed_in": "r²SCAN", "starting_structure": "a calculated one from the Alexandria database"}, "values": {"electron_mass_mₑ": 3.0, "electron_masses_by_direction_mₑ": {"in the ab plane": 3.8, "along c": 2.0}, "electron_density_of_states_mass_mₑ": 4.5, "effective_density_of_conduction_states_at_300_K_per_cm3": 2.4e+20, "conduction_bottom_at": "near k = (0.12, 0, 1.25)", "distance_to_the_next_conduction_band_of_its_spin_eV": 0.0, "distance_to_the_conduction_bottom_of_the_other_spin_eV": 0.66, "hole_mass_mₑ": 0.76, "hole_masses_by_direction_mₑ": {"in the ab plane": 0.64, "along c": 1.2}, "hole_density_of_states_mass_mₑ": 0.98, "effective_density_of_valence_states_at_300_K_per_cm3": 2.4e+19, "valence_top_at": "Γ", "distance_to_the_next_valence_band_of_its_spin_eV": 0.0, "distance_to_the_valence_top_of_the_other_spin_eV": 0.12}, "ground_state": {"method": "r²SCAN", "program": "dft", "energy_above_hull_meV_per_atom": 4, "magnetic_order": "ferrimagnetic"}, "notes_on_the_results": {"notes": ["Two bands of one spin meet at the valence top, to within 5 meV.", "HSE06 puts the conduction bottom near k = (0.4, 0, 1), so the electrons' masses may differ from these.", "The gap of these bands, 0.29 eV, is well under HSE06's, 1.07, but HSE06 can overstate the gaps of such compounds, so either may be the nearer.", "The real crystal may be a metal, without these band edges."]}, "run_times": {"this_property": ["r²SCAN single point with band energies, 9 runs (28 atoms, 98 k-points, spin-polarised): from 27 s (bands at 1 k-point) to 6.0 min (bands at 216 k-points) on 16 vCPUs (AMD EPYC), summing to 24 min.", "BoltzTraP2, band interpolation and Boltzmann transport (28 atoms, 15 bands, 563 irreducible k-points): 11 s on 4 vCPUs (AMD EPYC).", "Together these used 6.5 vCPU-hours."]}}